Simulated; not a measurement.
{"formula": "RbGaSbH", "space_group": "P3m1", "property": "lattice thermal conductivity", "of": {"temperature_K": 600}, "method": {"name": "the phonons' Boltzmann equation with three-phonon, four-phonon and isotope scattering, and wave-like tunnelling between branches, on forces from r²SCAN+rVV10", "program": "The DFT code, phono3py 4.13 and FourPhonon 1.3, with our own scripts for the force constants", "known_error": "In our tests near 300 K, some in PBEsol, crystals that were too anharmonic for this method or had imaginary modes came out at 0.3 to 4 times the measured value."}, "notes": ["The crystal is taken as perfectly ordered, and any mixing of its elements on one kind of site, as in a solid solution, would usually lower the conductivity, and greatly if their masses differ widely.", "Wavevectors q are in the reciprocal axes of the conventional cell.", "The values leave out spin–orbit coupling.", "The remaining notes are on the crystal's structure and ground state.", "Without spin–orbit coupling, a narrow gap in r²SCAN+rVV10 of a compound of Sb, Te, Hg or Tl can be too wide as well as too narrow.", "With spin–orbit coupling a gap in r²SCAN+rVV10 is usually too narrow, so it needn't be nearer the real one than the gap without."], "caution": "Some of these results are doubtful; see the notes after them.", "values": {"conductivity_W_per_m_K": null}, "structure": {"cell": {"a": 4.378, "c": 6.194}, "sites": [["Rb", "1a", 0, 0, 0], ["Ga", "1b", "1/3", "2/3", 0.4144], ["Sb", "1c", "2/3", "1/3", 0.5585], ["H", "1b", "1/3", "2/3", 0.1522]], "relaxed_in": "r²SCAN+rVV10", "starting_structure": "a calculated one from the Alexandria database"}, "ground_state": {"method": "r²SCAN+rVV10", "program": "dft", "energy_above_hull_meV_per_atom": 0, "magnetic_order": "none"}, "notes_on_the_results": {"notes": ["The conductivity isn't settled, since in displacements as large as thermal motion's at 600 K the cubic forces are 31.4% of the harmonic ones, and we trust force constants of the lattice at rest only up to 30%. Its phonons' widths are on average 5.4% of their frequencies. The fitted force constants give no imaginary phonon.", "The solution itself came to 1.59 W/(m K), as a mean over directions. That and the figures below may be far off, and count as no values. In our tests, crystals that were too anharmonic mostly came out at 0.4 to 0.9 times their measured conductivities, but CuI at 4 times. The force constants were fitted to the forces in 150 randomly displaced supercells, with Born charges found by perturbation theory with r²SCAN.", "By direction, the solution came to 1.81 W/(m K) in the plane of a and b, and 1.15 along c.", "The heat capacity is 1.45 MJ/(m³ K). In displacements as large as classical thermal motion's, the cubic forces are 31% of the harmonic ones. The strongest bonds set that figure, which says little of a loosely held atom. Over all the modes, most of which carry little heat, the phonons' widths are on average 5.4% of their frequencies, and would be 2.2% without four-phonon scattering. Four-phonon collisions make 28% of the scattering of those that carry the heat.", "Half of the heat is carried by phonons below 49 cm⁻¹, and nine tenths below 91, in a spectrum that reaches 1677 and whose widest gap runs from 776 to 1602. Half is carried by free paths of over 6.3 nm, in modes that hold 4.6% of the heat capacity. Half is carried by phonons that are faster than 1.8 km/s, and half by those that live longer than 3.4 ps. These medians follow whichever modes still carry the heat, so more scattering can raise them.", "By frequency, in steps of 20 cm⁻¹ from zero, the shares of the heat are 7, 27, 32, 17, 10 and 2%, with 5% above 120. By branch, counted from the lowest at each wavevector, the first 6 carry 19, 31, 31, 7, 5 and 4%, and the other 6 together 5%.", "These are the 8 modes with the largest shares of the heat on this mesh of 3,757 wavevectors, each with its number of equivalent wavevectors, its frequency, speed and lifetime, and their joint share: branch 3 at q = (1/17, 0, 0), ×6, 21 cm⁻¹, 4.2 km/s, 22 ps, 3.4%; branch 3 at q = (1/17, 0, 1/13), ×6, 21 cm⁻¹, 3.4 km/s, 20 ps, 1.6%; branch 2 at q = (1/17, 0, 0), ×6, 13 cm⁻¹, 2.6 km/s, 25 ps, 1.4%; branch 2 at q = (0, 1/17, 1/13), ×6, 11 cm⁻¹, 1.8 km/s, 61 ps, 1.4%; branch 3 at q = (1/17, 1/17, 0), ×6, 36 cm⁻¹, 3.7 km/s, 12 ps, 1.0%; branch 3 at q = (2/17, 0, 1/13), ×6, 40 cm⁻¹, 3.6 km/s, 14 ps, 1.0%; branch 2 at q = (1/17, 1/17, 1/13), ×12, 24 cm⁻¹, 2.9 km/s, 9.3 ps, 0.9%; branch 3 at q = (1/17, 1/17, 1/13), ×12, 38 cm⁻¹, 3.9 km/s, 5.3 ps, 0.9%. The modes nearest Γ also stand for the longer waves that the mesh misses, so their shares, and those of the lowest frequencies, depend on the mesh. The four-phonon rates are sampled at random, so the lifetime and share of a mode that is scattered mostly that way can be far off.", "It would be 48% higher without four-phonon scattering, the same with one isotope of each element, and 3% lower by relaxation times, which treat every collision as resisting the flow. Tunnelling between modes gives 8% of it, or 0.13 W/(m K), which is left out of the shares of the heat above. Our own correction for the longest sound waves, which phono3py's mesh samples poorly, gives 5% of the conductivity. In grains of 100 nm, whose walls scatter every phonon, it is 1.41 W/(m K), or 89% as much. That includes 0.13 W/(m K) of tunnelling, which was calculated again with the walls' scattering added to the modes' widths. Of the heat in those grains, tunnelling aside, half is carried below 52 cm⁻¹ and nine tenths below 94, and the lowest three branches carry 78%. With tunnelling, the conductivity within such a grain is 1.59 W/(m K) along a, 1.59 along b and 1.05 along c. Tunnelling isn't calculated again for the mean values without four-phonon scattering and with one isotope of each element, but is held at 0.13 W/(m K).", "By the fitted force constants, the lowest optical mode at Γ is 78 cm⁻¹, moving the atoms mostly perpendicular to c, with 69% of its kinetic energy on Rb, 20% on Sb and 11% on Ga; and the lowest mode of the waves that double the cell, at L, is 37 cm⁻¹, moving the atoms mostly perpendicular to c, with 47% of its kinetic energy on Rb, 32% on Sb and 20% on Ga. Under 40 cm⁻¹ the fit can be off by tens of cm⁻¹, and can hide a weak instability. A mode can be low because its atoms are heavy, so these shares needn't show which atom is held most loosely.", "At 600 K its phonons are strongly damped. Heat then also shifts their frequencies, which is left out, and can change the value by a third or more. The widths and the four-phonon share may be too high, and the conductivity too low, since the crystal has stiff bonds, with phonons up to 1677 cm⁻¹, and where such bonds swing, as in a molecular ion, this method can overstate four-phonon scattering. Hydrogen's zero-point motion is large, and its effect on the force constants is left out. In our test, r²SCAN gave LiH 1.5 times its measured conductivity, and NaH 3 times a pressed pellet's.", "A separate calculation of its harmonic spectrum, by frozen waves, found no imaginary mode at its own wavevectors."]}, "run_times": {"this_property": ["Drawing of randomly displaced supercells: 1 s on 4 vCPUs (AMD EPYC).", "r²SCAN+rVV10 single point, 70 runs: from 5 s (28 atoms, 12 k-points) to 27 s (32 atoms, 3×3×3 k-mesh) on 16 vCPUs, summing to 16 min.", "r²SCAN+rVV10 single point, 84 runs: from 8 s (16 atoms, 16 k-points) to 31 s (24 atoms, 12 k-points) on 4 vCPUs (Intel Xeon), summing to 25 min.", "r²SCAN DFPT permittivity and Born charges with their ground state (4 atoms, 240 k-points, 756-point k-mesh for the density and further k-points of its own for the field's response): 62 s on 4 vCPUs (Intel Xeon).", "phono3py and FourPhonon, phonon Boltzmann transport with three-phonon scattering and randomly sampled four-phonon processes, after a fit of force constants to given forces (4 atoms, 3,757 three-phonon q-points): 1.9 min on 16 vCPUs (AMD EPYC).", "Together these used 6.4 vCPU-hours."]}}